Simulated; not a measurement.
{"formula": "CdInPS", "space_group": "R3m", "property": "vacancy", "of": {"defect": "In vacancy", "charge": 0}, "method": {"name": "r²SCAN+rVV10 supercell, relaxed in a fixed cell", "program": "our DFT code", "known_error": "In 25 pure metals the vacancy's energy was 0.3 eV from the measured one on average and up to 1.1 eV off, and five vacancies other than O's in compounds with a gap were 0.2 to 1.1 eV too low; no alloy or metallic compound was checked, and of magnetic compounds only two oxides, whose O vacancies were 0.3 and 0.9 eV too high."}, "notes": ["It is in a supercell of 64 atoms that repeats every 11.7 Å.", "In the compound the chemical potential of In is at most its element's, and wherever it is lower, the vacancy costs less by as much.", "Only the neutral defect was calculated, though in a crystal with a gap a charged one may cost less.", "The remaining notes are on the crystal's structure and ground state.", "The gap in r²SCAN+rVV10 is typically 20 to 30% too narrow, by our tests."], "caution": "Some of these results are doubtful; see the notes after them.", "structure": {"cell": {"a": 4.148, "c": 20.371}, "sites": [["Cd", "3a", 0, 0, 0], ["In", "3a", 0, 0, 0.4966], ["P", "3a", 0, 0, 0.1242], ["S", "3a", 0, 0, 0.6208]], "relaxed_in": "r²SCAN+rVV10", "starting_structure": "a calculated one, made by putting other elements into a structure from the Materials Project or the Crystallography Open Database and relaxing it with the learned potential PET-OMat"}, "values": {"formation_energy_with_its_atom_put_in_its_element_eV": 4.8, "the_same_with_no_atom_moved_eV": 5.04, "element_as": "fcc In (space group Fm-3m)", "change_of_net_moment_muB": 1.0, "is_lower_by_another_search": true}, "ground_state": {"method": "r²SCAN+rVV10", "program": "our DFT code", "energy_above_hull_meV_per_atom": 12, "magnetic_order": "none"}, "notes_on_the_results": {"notes": ["Relaxing moves the nearest atoms: 3 P by 0.04 Å outwards; 1 S by 0.34 Å inwards.", "Some of its spins oppose each other, with up to 0.4 μB on one atom. The crystal's gap in r²SCAN+rVV10 is 1.14 eV, and the vacancy leaves 3.0 empty states in it, about 0.6 eV above the valence band (from 0.4 to 0.9 eV in this cell).", "A learned potential (PET-OMat) gave DFT its first guess. It also pushed the atoms around this vacancy to look for other minima, and the lowest that it reached in that way led DFT to a higher form. From the undistorted crystal, DFT reached the same energy. Also relaxed: the same site from a pushed guess, 0.05 eV higher (its largest move is S's 1.36 Å and its shortest new contact is P–S at 2.17 Å).", "Our separate study of its charges, by VASP in the same functional, gave the neutral vacancy 3.96 eV against its element. So a lower form may have been missed here, though that study's supercell and single k-point may account for a few tenths of an eV."]}, "run_times": {"this_property": ["The learned potential PET-OMat, relaxations of a supercell with a vacancy (63 atoms, 1 defect position): 43 s on 16 vCPUs (AMD EPYC).", "Our DFT code, r²SCAN+rVV10 relaxation in a fixed cell, 9 runs (4 k-points): from 12 s (63 atoms, 5 steps) to 1.8 min (63 atoms, spin-polarised, 4 steps) on 16 vCPUs, summing to 8.4 min.", "Our DFT code, r²SCAN+rVV10 single point, 13 runs (63 atoms, spin-polarised): from 12 s (4 k-points) to 3.5 min (3×3×3 k-mesh) on 16 vCPUs, summing to 10 min.", "Our DFT code, r²SCAN+rVV10 single point (4 atoms, 432 k-points): 8 s on 4 vCPUs (Intel Xeon).", "Our DFT code, r²SCAN+rVV10 single point (4 atoms, 64 k-points): 5 s on 4 vCPUs (Intel Xeon 6975P-C).", "Together these used 5.1 vCPU-hours.", "Its runs, timed or not, include those on the perfect crystal, but not any shared ones behind its element's energy."]}}